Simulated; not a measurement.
{"material": "amorphous Al₀.₈Y₀.₂O₁.₅ on GaAs", "family": "amorphous insulators on silicon, germanium and other cubic channels", "design": {"channel": "GaAs", "host": "Al", "guest": "Y", "share": 0.2, "nitrogen": 0}, "what": "one periodic stack of amorphous Al₀.₈Y₀.₂O₁.₅ and GaAs(001), with two interfaces", "formula": "Al48Ga48Y12As40O102", "method": "A stack is periodic, with two abrupt interfaces on GaAs(001), and has no native oxide, interlayer, hydrogen or fixed charge. Both of the channel's faces end in Ga. The insulator has just enough extra anions to take the electrons of the faces' cut bonds. The insulator was melted and quenched between the faces by the learned potential PET-MAD, with every mass set to 25 u, under restraints that keep the channel whole, its back bonds free of anions, the anions apart and the film unpolarised. Then r²SCAN relaxed it for up to about eight steps at one k-point, with the channel's inner planes held, and lined up the two sides by the potentials at their atoms. The insulator's edges are medians over 6 cells of the glass alone, which PET-MAD quenched and r²SCAN relaxed. They are from PBE0 with 1/ε∞ of exact exchange, in one snapshot of PET-MAD's zero-point and 300 K vibrations. The channel's edges are HSE06's at r²SCAN's lattice, with the valence edge raised as spin–orbit coupling raises r²SCAN's. The code is our DFT code, but for the channel's lattice and spin–orbit shift and the glass's ε∞, which are VASP's.", "check_against_measurements": {"summary": "This method failed its check, against internal photoemission from one group on 12 channels and photoemission from seven groups on silicon. Between channels, a change in the insulator's conduction edge over the channel's valence edge was 0.68 eV off (root mean square), where 0.5 was allowed and predicting no change gives 0.70. A change of insulator was 0.69 eV off for electrons, against 0.64, and 0.87 for holes, against 0.92. Without silica, both were about twice as far off as predicting no change. Against internal photoemission, the conduction edges of insulators other than silica lay 0.5 eV too low on silicon, on average, and 0.5 eV too high on germanium. Barriers for holes were 0.7 eV too high on average, and Al₂O₃'s and HfO₂'s on silicon 0.9 to 2.3 eV too high. Nine of the alloy channels weren't compared, SiGe among them. The channel's gap, which the barrier for electrons subtracts, is unchecked, as are the density, the permittivity and the bonds.", "properties": {}}, "caveats": ["The potential feels no long-range field, and it sets where the ions near the interface end up, and so the interface's dipole. Melting eight pairs again in r²SCAN moved their mean barriers by up to 0.7 eV, and the standard errors leave that out.", "A stack has a gap if r²SCAN gives it over 0.3 eV at its one k-point. The others are averaged in, and the mean is unsound if they are the majority.", "By our own rule, a cell is partly crystallised if its cations' strongest Bragg peak is over half a perfect crystal's. Glassy ones have 0.15 to 0.4 of it, and some lie between.", "The hybrid's gaps of these glasses can miss those of real films by about 2 eV either way. Silica's is 9.9 eV against a measured 8.9 (Afanas'ev and Stesmans, 2000)."], "against_photoemission": "This very pair wasn't compared. In the check's Al₂O₃ on GaAs, the insulator's conduction edge over the channel's valence edge is 0.12 eV below one group's measured value, and the barrier for holes is 1.19 eV above what follows from that group's gap of the insulator. This design may miss by another amount.", "this_stack": {"electron_barrier_ev": 1.694, "hole_barrier_ev": 3.967, "r2scan_gap_at_one_k_point_ev": 1.697}, "mean_of_all_stacks": {"electron_barrier_ev": 2.102, "hole_barrier_ev": 3.559, "percent_with_a_gap": 100.0}, "partly_crystallised": false, "strongest_bragg_peak_of_the_cations": 0.15, "mean_atom_of_the_channel_faces": {"bonds_to_insulator_anions": 2.062, "bonds_to_insulator_cations": 0.25, "bonds_along_the_face": 0.0, "share_with_under_four_bonds": 0.0}, "largest_force_left_ev_angstrom": 0.056, "quench_ps": 13.8, "structure_from_learned_potential": {"lattice_angstrom": [[11.336, 0.0, 0.0], [0.0, 11.336, 0.0], [0.0, 0.0, 32.023]], "sites_fractional": [["Ga", 0.9897, 0.995, 0.4371], ["Ga", 0.2894, 0.269, 0.4436], ["Ga", 0.0088, 0.477, 0.4373], ["Ga", 0.2761, 0.7812, 0.4521], ["Ga", 0.494, 0.9789, 0.4449], ["Ga", 0.7723, 0.2768, 0.4486], ["Ga", 0.4753, 0.4932, 0.4443], ["Ga", 0.7932, 0.7534, 0.4486], ["As", 0.1422, 0.3655, 0.3958], ["As", 0.3914, 0.1247, 0.3995], ["As", 0.1375, 0.8827, 0.3984], ["As", 0.3714, 0.6363, 0.4003], ["As", 0.6312, 0.3852, 0.4024], ["As", 0.8689, 0.1345, 0.4007], ["As", 0.6359, 0.8612, 0.4041], ["As", 0.89, 0.6228, 0.3994], ["Ga", 0.0027, 0.2512, 0.354], ["Ga", 0.2572, 0.0082, 0.3546], ["Ga", 0.0105, 0.7566, 0.3547], ["Ga", 0.2535, 0.507, 0.3541], ["Ga", 0.5095, 0.2541, 0.3558], ["Ga", 0.7459, 0.9979, 0.3564], ["Ga", 0.5033, 0.7495, 0.3556], ["Ga", 0.7524, 0.503, 0.3551], ["As", 0.125, 0.125, 0.3098], ["As", 0.375, 0.375, 0.3098], ["As", 0.125, 0.625, 0.3098], ["As", 0.375, 0.875, 0.3098], ["As", 0.625, 0.125, 0.3098], ["As", 0.875, 0.375, 0.3098], ["As", 0.625, 0.625, 0.3098], ["As", 0.875, 0.875, 0.3098], ["Ga", 0.0, 0.0, 0.2655], ["Ga", 0.25, 0.25, 0.2655], ["Ga", 0.0, 0.5, 0.2655], ["Ga", 0.25, 0.75, 0.2655], ["Ga", 0.5, 0.0, 0.2655], ["Ga", 0.75, 0.25, 0.2655], ["Ga", 0.5, 0.5, 0.2655], ["Ga", 0.75, 0.75, 0.2655], ["As", 0.125, 0.375, 0.2213], ["As", 0.375, 0.125, 0.2213], ["As", 0.125, 0.875, 0.2213], ["As", 0.375, 0.625, 0.2213], ["As", 0.625, 0.375, 0.2213], ["As", 0.875, 0.125, 0.2213], ["As", 0.625, 0.875, 0.2213], ["As", 0.875, 0.625, 0.2213], ["Ga", 0.0, 0.25, 0.177], ["Ga", 0.25, 0.0, 0.177], ["Ga", 0.0, 0.75, 0.177], ["Ga", 0.25, 0.5, 0.177], ["Ga", 0.5, 0.25, 0.177], ["Ga", 0.75, 0.0, 0.177], ["Ga", 0.5, 0.75, 0.177], ["Ga", 0.75, 0.5, 0.177], ["As", 0.125, 0.125, 0.1328], ["As", 0.375, 0.375, 0.1328], ["As", 0.125, 0.625, 0.1328], ["As", 0.375, 0.875, 0.1328], ["As", 0.625, 0.125, 0.1328], ["As", 0.875, 0.375, 0.1328], ["As", 0.625, 0.625, 0.1328], ["As", 0.875, 0.875, 0.1328], ["Ga", 0.9957, 0.9976, 0.0874], ["Ga", 0.2557, 0.2493, 0.09], ["Ga", 0.9899, 0.5087, 0.089], ["Ga", 0.2464, 0.7548, 0.0858], ["Ga", 0.5014, 0.9987, 0.0899], ["Ga", 0.7476, 0.2534, 0.0874], ["Ga", 0.4889, 0.5043, 0.0883], ["Ga", 0.7546, 0.7498, 0.0861], ["As", 0.1248, 0.3831, 0.0519], ["As", 0.3827, 0.1238, 0.047], ["As", 0.1139, 0.8738, 0.0406], ["As", 0.3687, 0.6286, 0.0376], ["As", 0.6115, 0.3777, 0.046], ["As", 0.8728, 0.1248, 0.0409], ["As", 0.6293, 0.8831, 0.043], ["As", 0.8704, 0.6236, 0.0383], ["Ga", 0.0207, 0.2489, 0.0073], ["Ga", 0.232, 0.0245, 0.0058], ["Ga", 0.007, 0.7363, 0.9903], ["Ga", 0.2096, 0.515, 0.9998], ["Ga", 0.5235, 0.2289, 0.9986], ["Ga", 0.7336, 0.0195, 0.9936], ["Ga", 0.5188, 0.7462, 0.9992], ["Ga", 0.7063, 0.5197, 0.9992], ["Al", 0.0605, 0.9806, 0.8364], ["Al", 0.742, 0.7162, 0.7534], ["Al", 0.6968, 0.1374, 0.8125], ["Al", 0.1809, 0.4676, 0.6556], ["Al", 0.7711, 0.5309, 0.8725], ["O", 0.3771, 0.3853, 0.4653], ["O", 0.1101, 0.4995, 0.7044], ["O", 0.9967, 0.944, 0.7849], ["O", 0.0269, 0.2891, 0.8787], ["Al", 0.2988, 0.6616, 0.7602], ["O", 0.0468, 0.0138, 0.4929], ["O", 0.8022, 0.2205, 0.9069], ["O", 0.4246, 0.6226, 0.5751], ["Y", 0.988, 0.5971, 0.5882], ["Al", 0.8242, 0.3469, 0.9393], ["O", 0.6465, 0.6181, 0.8777], ["O", 0.8445, 0.9903, 0.6413], ["O", 0.3917, 0.6126, 0.7224], ["Al", 0.9149, 0.965, 0.7363], ["Al", 0.9071, 0.7616, 0.8313], ["O", 0.9404, 0.8148, 0.947], ["O", 0.7667, 0.3579, 0.7468], ["Al", 0.5281, 0.133, 0.6098], ["O", 0.2054, 0.0224, 0.7469], ["O", 0.769, 0.9798, 0.9363], ["Al", 0.401, 0.2754, 0.6841], ["O", 0.9825, 0.0972, 0.7194], ["Al", 0.4689, 0.6615, 0.5235], ["O", 0.3619, 0.1396, 0.7949], ["Al", 0.18, 0.6184, 0.5081], ["O", 0.8262, 0.668, 0.7101], ["Y", 0.6579, 0.7712, 0.9156], ["Al", 0.911, 0.1892, 0.8677], ["O", 0.6677, 0.1205, 0.6338], ["Y", 0.4044, 0.9423, 0.8297], ["O", 0.7697, 0.924, 0.7208], ["O", 0.5479, 0.5602, 0.4911], ["O", 0.9044, 0.3727, 0.4691], ["O", 0.7097, 0.5854, 0.7813], ["O", 0.4505, 0.9465, 0.7609], ["Al", 0.2127, 0.1584, 0.7781], ["Al", 0.6016, 0.9193, 0.743], ["Al", 0.5702, 0.3915, 0.6277], ["Al", 0.1399, 0.8919, 0.7659], ["O", 0.137, 0.2768, 0.7525], ["O", 0.5011, 0.8329, 0.9493], ["Al", 0.8027, 0.6636, 0.6548], ["O", 0.7057, 0.2589, 0.5004], ["Al", 0.6443, 0.1307, 0.5237], ["O", 0.4613, 0.9931, 0.6109], ["O", 0.2445, 0.3532, 0.8411], ["Al", 0.1288, 0.1275, 0.5194], ["O", 0.9035, 0.8681, 0.4658], ["Y", 0.9335, 0.252, 0.7546], ["O", 0.8983, 0.4613, 0.5511], ["Al", 0.1659, 0.2419, 0.8617], ["O", 0.3269, 0.661, 0.4972], ["Y", 0.7072, 0.4918, 0.5245], ["O", 0.6996, 0.3957, 0.963], ["Al", 0.7999, 0.1057, 0.6042], ["O", 0.0218, 0.8368, 0.8622], ["Y", 0.4055, 0.9698, 0.5412], ["Al", 0.7932, 0.3848, 0.618], ["O", 0.775, 0.6931, 0.502], ["O", 0.7188, 0.4146, 0.839], ["O", 0.2905, 0.3852, 0.6838], ["O", 0.4475, 0.0337, 0.8937], ["Al", 0.0221, 0.8575, 0.5027], ["O", 0.1005, 0.6091, 0.9698], ["O", 0.4577, 0.7465, 0.6446], ["O", 0.6924, 0.3602, 0.6613], ["O", 0.4718, 0.4658, 0.8286], ["O", 0.6389, 0.6539, 0.9744], ["O", 0.1908, 0.7616, 0.7434], ["O", 0.6443, 0.6275, 0.5645], ["Al", 0.0383, 0.2833, 0.6015], ["Al", 0.6809, 0.2866, 0.7091], ["O", 0.3368, 0.1525, 0.7056], ["Al", 0.5732, 0.3541, 0.8442], ["Y", 0.0244, 0.6683, 0.7225], ["O", 0.5215, 0.1522, 0.5568], ["O", 0.3553, 0.3558, 0.7636], ["Al", 0.0079, 0.5519, 0.8206], ["O", 0.2644, 0.5974, 0.6412], ["Al", 0.6898, 0.1107, 0.9131], ["O", 0.8021, 0.8413, 0.8712], ["O", 0.3652, 0.9054, 0.4728], ["O", 0.1273, 0.1284, 0.8247], ["O", 0.1561, 0.1691, 0.9853], ["O", 0.6661, 0.3916, 0.5846], ["O", 0.2625, 0.1984, 0.9022], ["Al", 0.991, 0.3839, 0.5161], ["O", 0.6276, 0.1309, 0.9664], ["O", 0.5985, 0.7681, 0.7547], ["Y", 0.1996, 0.7358, 0.8538], ["O", 0.1261, 0.2082, 0.6353], ["O", 0.3305, 0.8303, 0.8847], ["O", 0.4712, 0.2693, 0.6344], ["O", 0.2166, 0.4049, 0.9548], ["O", 0.5162, 0.529, 0.6441], ["Al", 0.7045, 0.9069, 0.8311], ["O", 0.9605, 0.3353, 0.9645], ["O", 0.4079, 0.2388, 0.9576], ["O", 0.2001, 0.9066, 0.8178], ["O", 0.7527, 0.051, 0.5557], ["Al", 0.9077, 0.9101, 0.9059], ["O", 0.3199, 0.932, 0.6804], ["O", 0.0779, 0.434, 0.616], ["O", 0.2094, 0.1999, 0.4841], ["O", 0.9391, 0.7331, 0.6387], ["O", 0.9636, 0.0419, 0.8776], ["Al", 0.1437, 0.9085, 0.5802], ["O", 0.2041, 0.0331, 0.5542], ["Y", 0.7054, 0.8084, 0.55], ["O", 0.5449, 0.259, 0.8857], ["O", 0.0852, 0.9447, 0.6292], ["O", 0.2262, 0.5269, 0.7779], ["Al", 0.718, 0.0285, 0.6793], ["O", 0.1106, 0.5625, 0.8616], ["O", 0.8792, 0.2507, 0.6097], ["Al", 0.2861, 0.6733, 0.591], ["Al", 0.9591, 0.8835, 0.6507], ["Al", 0.7827, 0.4537, 0.7883], ["Al", 0.3268, 0.4381, 0.8097], ["Y", 0.1471, 0.072, 0.6768], ["Al", 0.3545, 0.0078, 0.7254], ["Al", 0.3873, 0.9154, 0.9253], ["O", 0.0847, 0.4983, 0.4925], ["Y", 0.5496, 0.6566, 0.8155], ["O", 0.7972, 0.8086, 0.7956], ["O", 0.3574, 0.7078, 0.8087], ["Al", 0.4522, 0.9007, 0.6545], ["O", 0.6885, 0.7367, 0.6291], ["O", 0.8443, 0.5263, 0.6322], ["O", 0.9405, 0.4406, 0.7913], ["O", 0.8632, 0.472, 0.9099], ["O", 0.6918, 0.0563, 0.8607], ["O", 0.7493, 0.1514, 0.713], ["Al", 0.423, 0.1829, 0.905], ["O", 0.1664, 0.612, 0.5625], ["O", 0.0183, 0.8334, 0.5564], ["O", 0.0482, 0.2578, 0.5448], ["O", 0.1262, 0.7509, 0.4845], ["O", 0.2845, 0.9672, 0.9583], ["Y", 0.0569, 0.4669, 0.9188], ["O", 0.8797, 0.6132, 0.8471], ["O", 0.572, 0.8354, 0.847], ["O", 0.5266, 0.2746, 0.7191], ["O", 0.0031, 0.8668, 0.7054], ["Al", 0.5569, 0.6567, 0.61], ["Al", 0.2175, 0.4081, 0.7364], ["Al", 0.4575, 0.2404, 0.7687], ["O", 0.8472, 0.1882, 0.815], ["O", 0.6627, 0.0036, 0.7875], ["Al", 0.2521, 0.2551, 0.9542], ["O", 0.2733, 0.8244, 0.5817], ["O", 0.5845, 0.2449, 0.8024], ["O", 0.0133, 0.6884, 0.7922], ["Al", 0.403, 0.6168, 0.6699], ["O", 0.5697, 0.9605, 0.6886], ["O", 0.5233, 0.8085, 0.535], ["O", 0.5691, 0.0262, 0.4928]]}, "structure_after_r2scan": {"lattice_angstrom": [[11.336, 0.0, 0.0], [0.0, 11.336, 0.0], [0.0, 0.0, 32.023]], "sites_fractional": [["Ga", 0.9866, 0.9937, 0.4358], ["Ga", 0.2853, 0.2672, 0.4428], ["Ga", 0.0046, 0.4751, 0.436], ["Ga", 0.2707, 0.7791, 0.451], ["Ga", 0.4902, 0.976, 0.4438], ["Ga", 0.769, 0.2739, 0.4477], ["Ga", 0.4731, 0.4912, 0.4428], ["Ga", 0.7894, 0.7523, 0.4477], ["As", 0.1395, 0.3644, 0.3951], ["As", 0.3894, 0.1232, 0.3992], ["As", 0.1355, 0.8826, 0.3977], ["As", 0.3692, 0.6352, 0.3995], ["As", 0.63, 0.3843, 0.402], ["As", 0.8663, 0.1326, 0.3998], ["As", 0.6334, 0.8595, 0.4033], ["As", 0.8876, 0.6215, 0.3988], ["Ga", 0.0009, 0.2496, 0.3537], ["Ga", 0.2567, 0.0078, 0.3541], ["Ga", 0.0092, 0.7555, 0.3546], ["Ga", 0.2523, 0.5053, 0.3538], ["Ga", 0.5079, 0.253, 0.3557], ["Ga", 0.7441, 0.9959, 0.356], ["Ga", 0.5019, 0.7483, 0.3551], ["Ga", 0.7514, 0.5018, 0.3548], ["As", 0.125, 0.125, 0.3098], ["As", 0.375, 0.375, 0.3098], ["As", 0.125, 0.625, 0.3098], ["As", 0.375, 0.875, 0.3098], ["As", 0.625, 0.125, 0.3098], ["As", 0.875, 0.375, 0.3098], ["As", 0.625, 0.625, 0.3098], ["As", 0.875, 0.875, 0.3098], ["Ga", 0.0, 0.0, 0.2655], ["Ga", 0.25, 0.25, 0.2655], ["Ga", 0.0, 0.5, 0.2655], ["Ga", 0.25, 0.75, 0.2655], ["Ga", 0.5, 0.0, 0.2655], ["Ga", 0.75, 0.25, 0.2655], ["Ga", 0.5, 0.5, 0.2655], ["Ga", 0.75, 0.75, 0.2655], ["As", 0.125, 0.375, 0.2213], ["As", 0.375, 0.125, 0.2213], ["As", 0.125, 0.875, 0.2213], ["As", 0.375, 0.625, 0.2213], ["As", 0.625, 0.375, 0.2213], ["As", 0.875, 0.125, 0.2213], ["As", 0.625, 0.875, 0.2213], ["As", 0.875, 0.625, 0.2213], ["Ga", 0.0, 0.25, 0.177], ["Ga", 0.25, 0.0, 0.177], ["Ga", 0.0, 0.75, 0.177], ["Ga", 0.25, 0.5, 0.177], ["Ga", 0.5, 0.25, 0.177], ["Ga", 0.75, 0.0, 0.177], ["Ga", 0.5, 0.75, 0.177], ["Ga", 0.75, 0.5, 0.177], ["As", 0.125, 0.125, 0.1328], ["As", 0.375, 0.375, 0.1328], ["As", 0.125, 0.625, 0.1328], ["As", 0.375, 0.875, 0.1328], ["As", 0.625, 0.125, 0.1328], ["As", 0.875, 0.375, 0.1328], ["As", 0.625, 0.625, 0.1328], ["As", 0.875, 0.875, 0.1328], ["Ga", 0.996, 0.9968, 0.0875], ["Ga", 0.2563, 0.2484, 0.0899], ["Ga", 0.9901, 0.508, 0.0888], ["Ga", 0.2462, 0.7538, 0.086], ["Ga", 0.5016, 0.998, 0.0898], ["Ga", 0.7471, 0.2529, 0.0876], ["Ga", 0.4891, 0.5034, 0.0882], ["Ga", 0.7548, 0.748, 0.0862], ["As", 0.1242, 0.3805, 0.0516], ["As", 0.3798, 0.12, 0.0462], ["As", 0.1117, 0.8703, 0.0407], ["As", 0.366, 0.6254, 0.0373], ["As", 0.608, 0.3722, 0.0457], ["As", 0.8705, 0.1225, 0.0411], ["As", 0.6275, 0.8788, 0.0428], ["As", 0.8671, 0.6191, 0.0376], ["Ga", 0.0179, 0.2463, 0.0075], ["Ga", 0.2277, 0.0199, 0.005], ["Ga", 0.0051, 0.7321, 0.9904], ["Ga", 0.2075, 0.511, 0.999], ["Ga", 0.5204, 0.223, 0.9975], ["Ga", 0.7323, 0.013, 0.9943], ["Ga", 0.5149, 0.7429, 0.9992], ["Ga", 0.7004, 0.5139, 0.9985], ["Al", 0.0528, 0.9733, 0.8357], ["Al", 0.7352, 0.7092, 0.7529], ["Al", 0.6882, 0.1304, 0.8136], ["Al", 0.1762, 0.4622, 0.6539], ["Al", 0.7625, 0.5231, 0.8725], ["O", 0.3752, 0.3827, 0.4635], ["O", 0.106, 0.4946, 0.7027], ["O", 0.99, 0.937, 0.7839], ["O", 0.0203, 0.283, 0.8783], ["Al", 0.2935, 0.6576, 0.7589], ["O", 0.0424, 0.0119, 0.4915], ["O", 0.7976, 0.2132, 0.907], ["O", 0.4199, 0.618, 0.5733], ["Y", 0.9824, 0.5901, 0.5871], ["Al", 0.818, 0.3405, 0.9393], ["O", 0.6383, 0.6107, 0.8774], ["O", 0.8393, 0.983, 0.6403], ["O", 0.3849, 0.6089, 0.7206], ["Al", 0.9085, 0.9584, 0.7353], ["Al", 0.8989, 0.7534, 0.8312], ["O", 0.9412, 0.8073, 0.946], ["O", 0.7591, 0.3504, 0.746], ["Al", 0.5219, 0.1262, 0.609], ["O", 0.1985, 0.018, 0.7463], ["O", 0.7691, 0.9719, 0.9371], ["Al", 0.3938, 0.2672, 0.6824], ["O", 0.9763, 0.0904, 0.7184], ["Al", 0.4628, 0.6581, 0.5218], ["O", 0.3557, 0.1332, 0.7916], ["Al", 0.1743, 0.6157, 0.5067], ["O", 0.82, 0.6619, 0.7095], ["Y", 0.6493, 0.7636, 0.9156], ["Al", 0.9055, 0.1827, 0.8675], ["O", 0.662, 0.1121, 0.6324], ["Y", 0.398, 0.9309, 0.8286], ["O", 0.7628, 0.9187, 0.7204], ["O", 0.5442, 0.5582, 0.4899], ["O", 0.9015, 0.3688, 0.4671], ["O", 0.702, 0.5773, 0.7801], ["O", 0.4445, 0.9404, 0.7596], ["Al", 0.2054, 0.1551, 0.7778], ["Al", 0.5957, 0.9136, 0.7423], ["Al", 0.5634, 0.3854, 0.6267], ["Al", 0.1338, 0.8875, 0.7652], ["O", 0.13, 0.2708, 0.7504], ["O", 0.4934, 0.8278, 0.9488], ["Al", 0.7975, 0.6563, 0.6541], ["O", 0.701, 0.2549, 0.4992], ["Al", 0.6404, 0.1256, 0.5226], ["O", 0.453, 0.9878, 0.6105], ["O", 0.2358, 0.3385, 0.8356], ["Al", 0.1252, 0.1241, 0.5184], ["O", 0.9008, 0.8665, 0.4632], ["Y", 0.9256, 0.2437, 0.754], ["O", 0.8932, 0.4577, 0.5489], ["Al", 0.158, 0.2351, 0.8611], ["O", 0.3213, 0.6581, 0.4956], ["Y", 0.7007, 0.4855, 0.5236], ["O", 0.692, 0.3909, 0.9617], ["Al", 0.7945, 0.0988, 0.6033], ["O", 0.0142, 0.8292, 0.861], ["Y", 0.4011, 0.9651, 0.5401], ["Al", 0.7858, 0.3781, 0.6176], ["O", 0.7723, 0.6927, 0.501], ["O", 0.7103, 0.4083, 0.8384], ["O", 0.2842, 0.3781, 0.6818], ["O", 0.4355, 0.026, 0.8921], ["Al", 0.0168, 0.8552, 0.5012], ["O", 0.0981, 0.6049, 0.9696], ["O", 0.453, 0.7409, 0.6428], ["O", 0.6849, 0.3535, 0.6606], ["O", 0.463, 0.4609, 0.8266], ["O", 0.6343, 0.6498, 0.974], ["O", 0.1824, 0.7559, 0.7433], ["O", 0.6407, 0.622, 0.5633], ["Al", 0.0317, 0.2782, 0.6], ["Al", 0.674, 0.2785, 0.7083], ["O", 0.3275, 0.1427, 0.7011], ["Al", 0.5639, 0.3499, 0.8431], ["Y", 0.0181, 0.6609, 0.7226], ["O", 0.5173, 0.1445, 0.5558], ["O", 0.3508, 0.3502, 0.7608], ["Al", 0.9984, 0.5431, 0.8209], ["O", 0.2598, 0.5916, 0.6393], ["Al", 0.6911, 0.0995, 0.9143], ["O", 0.7954, 0.8342, 0.8713], ["O", 0.3616, 0.9025, 0.4714], ["O", 0.1191, 0.1213, 0.8239], ["O", 0.1516, 0.165, 0.985], ["O", 0.6601, 0.3854, 0.5837], ["O", 0.2553, 0.1962, 0.9015], ["Al", 0.9866, 0.3801, 0.5144], ["O", 0.6259, 0.123, 0.9661], ["O", 0.5927, 0.7625, 0.7542], ["Y", 0.1918, 0.7274, 0.8527], ["O", 0.1173, 0.1993, 0.6331], ["O", 0.3238, 0.8198, 0.8839], ["O", 0.4655, 0.2629, 0.633], ["O", 0.2133, 0.4009, 0.9539], ["O", 0.51, 0.5235, 0.6425], ["Al", 0.6974, 0.8995, 0.8312], ["O", 0.9542, 0.3314, 0.9647], ["O", 0.4032, 0.2299, 0.9568], ["O", 0.1927, 0.9, 0.8172], ["O", 0.7482, 0.0455, 0.5545], ["Al", 0.9027, 0.902, 0.9058], ["O", 0.3143, 0.9207, 0.6807], ["O", 0.0724, 0.4277, 0.6146], ["O", 0.2068, 0.1972, 0.4835], ["O", 0.9337, 0.7254, 0.6374], ["O", 0.9563, 0.0344, 0.8768], ["Al", 0.139, 0.9037, 0.5791], ["O", 0.1996, 0.0281, 0.5529], ["Y", 0.7006, 0.8032, 0.5495], ["O", 0.5306, 0.2567, 0.8837], ["O", 0.0811, 0.9366, 0.6285], ["O", 0.2225, 0.5217, 0.7761], ["Al", 0.7125, 0.0213, 0.6784], ["O", 0.103, 0.5532, 0.8613], ["O", 0.8724, 0.2454, 0.6085], ["Al", 0.2811, 0.6679, 0.5894], ["Al", 0.9542, 0.8757, 0.6495], ["Al", 0.7747, 0.4458, 0.7877], ["Al", 0.3198, 0.43, 0.8073], ["Y", 0.1411, 0.0666, 0.6758], ["Al", 0.3472, 0.0026, 0.7248], ["Al", 0.378, 0.9077, 0.9244], ["O", 0.08, 0.4951, 0.4908], ["Y", 0.5435, 0.6506, 0.8147], ["O", 0.7891, 0.8006, 0.7956], ["O", 0.3525, 0.7057, 0.8071], ["Al", 0.4454, 0.8943, 0.654], ["O", 0.6841, 0.7296, 0.6281], ["O", 0.8385, 0.5188, 0.6313], ["O", 0.932, 0.4328, 0.7908], ["O", 0.8569, 0.4644, 0.9092], ["O", 0.6838, 0.0484, 0.8616], ["O", 0.7444, 0.1449, 0.7112], ["Al", 0.4147, 0.1757, 0.9039], ["O", 0.161, 0.6069, 0.5611], ["O", 0.0132, 0.8314, 0.5549], ["O", 0.0426, 0.254, 0.5434], ["O", 0.1202, 0.7479, 0.483], ["O", 0.2736, 0.9597, 0.9569], ["Y", 0.0498, 0.4633, 0.92], ["O", 0.8707, 0.6055, 0.8469], ["O", 0.5651, 0.8276, 0.8465], ["O", 0.5198, 0.2627, 0.7176], ["O", 0.9952, 0.8591, 0.7043], ["Al", 0.5522, 0.651, 0.6086], ["Al", 0.2116, 0.4022, 0.7344], ["Al", 0.4527, 0.2349, 0.7677], ["O", 0.8389, 0.181, 0.8154], ["O", 0.6551, 0.9973, 0.7879], ["Al", 0.2477, 0.2508, 0.954], ["O", 0.268, 0.8188, 0.5801], ["O", 0.5785, 0.2394, 0.8016], ["O", 0.0049, 0.6789, 0.7921], ["Al", 0.3975, 0.612, 0.6682], ["O", 0.5647, 0.9535, 0.6876], ["O", 0.5183, 0.8041, 0.5342], ["O", 0.566, 0.0219, 0.4914]]}, "definitions": "The barrier for holes is the channel's valence edge less the insulator's, and that for electrons is the insulator's conduction edge less the channel's. By our own rule, the glass's valence edge passes over one filled level for every 20 anions, which in oxides usually puts it 0.2 to 0.7 eV under the highest, and with nitrogen can put it further. Its conduction edge passes over up to as many empty levels that are spread over fewer than ten atoms.", "run_times": ["r²SCAN and HSE06 on the channel's crystal in our DFT code (8 atoms): 46 s on 16 vCPUs (Intel Xeon).", "melt, quench and vibrations of the glass with PET-MAD, 6 runs (115 atoms): 1,023 to 2,769 s each on 4 vCPUs (AMD EPYC, Intel Xeon).", "r²SCAN relaxation of the glass in our DFT code, 6 runs (115 atoms): 111 to 410 s each on 16 vCPUs (AMD EPYC, Intel Xeon).", "levels of the glass in our DFT code, once with HSE06 and twice with dielectric-dependent PBE0, 6 runs (115 atoms): 162 to 197 s each on 16 vCPUs (AMD EPYC).", "melt and quench of the insulator on the channel with PET-MAD, 10 runs (250 atoms): 612 to 1,715 s each on 16 vCPUs (AMD EPYC, Intel Xeon).", "r²SCAN relaxation of the stack in our DFT code, 10 runs (250 atoms): 239 to 473 s each on 16 vCPUs (AMD EPYC, Intel Xeon)."]}